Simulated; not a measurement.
{"material": "amorphous Zr₅₁Al₃₇La₁₂ oxide", "nominal_atomic_percent": {"Al": 13.43, "La": 4.36, "O": 63.7, "Zr": 18.51}, "how_its_cells_were_made": "The learned potential PET-MAD-S 1.6 cooled 6 melts of about 101 atoms (starting temperature 3700 to 4300 K) at 82 to 94 K/ps, with its pressure corrected to DFT's, to 45% of their starting temperature, and then to 300 K in a few ps. VASP, in r²SCAN+rVV10 without spin, then relaxed each glass's atoms and volume at 0 K. Springs kept the hot anions from pairing. So fast a quench leaves more disorder than a real glass has, and the composition may really crystallise or unmix.", "cell": "Number 5 of 6. One cell's values scatter about the glass's.", "atoms_in_the_cell": {"Al": 14, "La": 4, "O": 65, "Zr": 19}, "structure": {"method": "A learned potential's quench, last relaxed in r²SCAN+rVV10 by our DFT code.", "cubic_cell_side_angstrom": 10.794, "positions_angstrom": {"Al": [[2.01, 2.27, 4.37], [6.54, 4.66, 4.41], [7.74, 2.76, 9.34], [0.03, 0.14, 5.32], [8.67, 4.93, 5.97], [4.77, 4.31, 10.53], [0.88, 8.04, 3.44], [5.75, 5.75, 2.18], [5.0, 10.62, 1.28], [2.33, 8.79, 8.26], [7.28, 6.27, 10.54], [1.14, 7.22, 0.77], [2.03, 9.92, 1.58], [0.79, 6.58, 6.28]], "La": [[3.33, 5.77, 4.72], [5.73, 1.46, 4.68], [9.33, 10.38, 2.67], [9.34, 7.33, 8.46]], "O": [[3.77, 1.02, 9.19], [1.26, 7.49, 7.71], [1.91, 6.57, 2.37], [3.44, 9.56, 7.11], [7.84, 8.73, 3.39], [2.2, 9.38, 3.25], [0.36, 8.73, 1.71], [3.33, 0.32, 1.15], [1.53, 7.29, 4.93], [9.33, 3.21, 8.5], [8.71, 5.45, 9.97], [6.37, 3.51, 10.66], [4.39, 6.37, 7.01], [4.29, 5.32, 1.27], [6.96, 0.98, 6.55], [3.56, 7.72, 8.98], [0.99, 3.21, 0.58], [10.52, 9.31, 4.4], [3.36, 1.17, 4.12], [5.35, 9.99, 5.4], [1.46, 10.16, 8.91], [6.31, 2.98, 8.22], [2.27, 3.78, 3.41], [7.77, 1.49, 3.13], [7.42, 5.98, 1.5], [9.05, 0.51, 5.06], [9.83, 6.39, 6.29], [5.61, 6.1, 3.89], [10.14, 7.0, 3.51], [7.48, 5.44, 7.21], [5.62, 6.0, 10.05], [2.54, 8.54, 0.57], [0.12, 7.8, 10.15], [6.25, 3.94, 2.76], [6.78, 7.85, 5.68], [5.32, 9.34, 0.07], [2.32, 6.05, 10.59], [10.07, 3.82, 5.72], [9.24, 9.79, 8.92], [7.57, 7.89, 9.96], [10.48, 1.06, 6.98], [7.56, 0.96, 9.1], [1.84, 2.48, 6.15], [8.12, 5.72, 4.4], [4.24, 1.35, 6.66], [9.18, 3.66, 2.65], [3.51, 3.19, 0.44], [0.88, 0.31, 0.76], [10.74, 5.58, 1.07], [5.15, 10.14, 2.95], [8.77, 2.7, 0.11], [7.65, 3.46, 5.21], [6.18, 9.73, 8.2], [4.1, 8.02, 4.88], [0.62, 4.82, 8.83], [8.85, 10.06, 0.55], [5.35, 7.54, 1.91], [6.39, 0.83, 0.83], [4.0, 4.42, 8.85], [1.43, 2.17, 8.81], [9.0, 9.04, 6.6], [1.64, 10.56, 5.86], [1.76, 5.14, 6.64], [5.2, 4.11, 5.55], [0.37, 1.51, 4.07]], "Zr": [[10.22, 4.1, 10.33], [7.29, 2.62, 1.49], [3.29, 10.0, 4.83], [2.4, 0.89, 7.49], [9.22, 2.47, 4.35], [0.37, 3.28, 7.37], [5.21, 8.43, 6.85], [5.56, 1.02, 8.1], [5.83, 8.4, 3.77], [2.58, 5.82, 8.51], [9.21, 5.64, 2.46], [5.62, 4.73, 7.41], [10.68, 9.76, 10.34], [8.8, 7.9, 4.97], [7.23, 9.89, 10.15], [2.19, 4.6, 1.53], [4.22, 7.5, 0.2], [8.65, 0.15, 7.23], [2.36, 1.67, 10.64]]}}, "density": {"method": "The volume that VASP's r²SCAN+rVV10 gave after the learned potential's quench.", "known_error": "It was 4% from the measured density (root mean square) in 45 oxide glasses and dense films.", "g_per_cm3": 4.89}, "thermal_conductivity": {"method": "Calculated by the harmonic theory of Allen and Feldman, in r²SCAN+rVV10 without spin, by our plane-wave PAW DFT code. That relaxed the cell's atoms again at its volume, to 0.003 eV/Å, and found its force constants by perturbation theory, at 500 eV and Γ. They were interpolated to 4×4×4 wavevectors, with the long-ranged forces of the Born charges. A mode's diffusivity sums its couplings to the others by the heat flux, and we gave that sum's delta function a Gaussian's standard deviation of 1.2 meV, which is four spacings of the lower half of the modes. The modes have Bose–Einstein statistics, and the structure is frozen at every temperature. Anharmonicity, the long free paths of sound waves, any electrons' heat and a film's interfaces are left out.", "known_error": "It usually reads low, and it failed its check on films. For about 55 bulk oxide glasses at room temperature, it gave a median 0.8 of the measured value, and 0.65 to 1.1 for eight in ten. About a quarter of those were measured as diffusivities, which we multiplied by our own heat capacities. For 19 oxide and nitride films the median was 0.8 too, but that range was 0.5 to 1.6, and it predicted the changes between one laboratory's films no better than assuming none. In–Zn and In–Ga–Zn oxides read 0.45 to 0.75, and no oxide of Hf or Zr could be checked. Other temperatures are nearly unchecked, and the cold values can be much lower still, as Si₃N₄'s was at 100 K.", "at_300_k_w_per_m_k": 1.0, "along_x_y_and_z_at_300_k_w_per_m_k": [1.06, 0.94, 1.0], "by_temperature_w_per_m_k": {"100 K": 0.44, "150 K": 0.648, "200 K": 0.805, "250 K": 0.919, "300 K": 1.0, "400 K": 1.1, "500 K": 1.16, "600 K": 1.2}}, "dielectric_response": {"method": "Perturbation theory in r²SCAN+rVV10 by our DFT code, on a shifted 2×2×2 mesh, with the ions' part from the harmonic modes at Γ. One soft mode can dominate that part in a cell.", "known_error": "These weren't themselves checked against measurements. In 356 oxide cells both constants were a median 2% above those of a method in VASP, whose static constant erred by about 25% against measured oxides. That one was 1.6 to 1.8 times too high for five of nine films with much La or Zr, and only 0.4 to 0.6 of the four highest measured constants, those of Nb₂O₅, SrTa₂O₆, LaLuO₃ and a bismuth borate.", "electronic_dielectric_constant": 4.0, "static_dielectric_constant": 17.2, "mean_born_charges_e": {"Al": 2.98, "La": 4.18, "O": -2.34, "Zr": 4.92}}, "run_times": ["r²SCAN+rVV10 relaxation, perturbation theory with a field and Allen–Feldman sums in our DFT code (102 atoms): 564 s on 16 vCPUs (AMD EPYC)."]}